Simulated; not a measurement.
{"formula": "SnO2", "space_group": "Pa-3", "property": "large polarons", "method": {"name": "r²SCAN, by Fröhlich's model and Feynman's solution of it, from the band masses, the Born charges and the vibrations at Γ", "program": "dft", "known_error": "In our tests on six simple semiconductors and halides, the electrons' coupling lay within 20% of the value that follows from measurements in five (listed by Devreese, arXiv:cond-mat/0004497) and was half of it in CuCl (whose measured phonon we took from memory), and holes, edges of d or f bands and compounds of Pb, Bi or Po weren't tested."}, "notes": ["Spin–orbit coupling is left out. Where an edge is made of the levels of Sn, other than s levels, it can change that carrier's mass severalfold, and the other values change with the mass.", "Masses are in electron masses, at the polar phonons' energy from each band edge, and α is the Fröhlich coupling. The model leaves out short-range forces, which can trap a carrier whatever its α.", "Here k is in the reciprocal vectors of the cell that is given.", "The remaining notes are on the crystal's structure and ground state.", "The gap of an oxide of Zn, Cd, In or tetravalent Sn in r²SCAN is often half the real one."], "caution": "Some of these results are doubtful; see the notes after them.", "structure": {"cell": {"a": 5.101}, "sites": [["Sn", "4a", 0, 0, 0], ["O", "8c", 0.3397, 0.3397, 0.3397]], "relaxed_in": "r²SCAN", "starting_structure": "a calculated one from the Materials Project"}, "values": {"electron_frohlich_coupling": 1.09, "electron_polaron_binding_meV": 63, "electron_polaron_mass_m_e": 0.22, "hole_frohlich_coupling": 4.88, "hole_polaron_binding_meV": 299, "hole_polaron_mass_m_e": null, "mean_longitudinal_polar_phonon_meV": 57}, "ground_state": {"method": "r²SCAN", "program": "dft", "energy_above_hull_meV_per_atom": 99, "magnetic_order": "none"}, "notes_on_the_results": {"notes": ["ε∞ is 4.77 and ε₀ is 20.8, and 1/ε∞ − 1/ε₀, as a mean over directions, is 0.161. The longitudinal polar modes that screen most lie between 17 and 86 meV. One mean stands for them only roughly.", "Electrons, at Γ: the conductivity mass is 0.18, and α uses ⟨√m⟩² = 0.18. Summed over the polar modes, α is 1.09, and with a mean phonon of 57 meV the length √(ħ/2mω) is 19.4 Å. The polaron is bound by 63.2 meV, and its mass is 0.22.", "Holes, at a point near k = (0.36, 0, 0.12): the conductivity mass is 2.3, and α uses ⟨√m⟩² = 3.5. Summed over the polar modes, α is 4.88, and with a mean phonon of 57 meV the length √(ħ/2mω) is 4.4 Å. The polaron is bound by 299 meV, and its mass is 17. With the band's anisotropy, the coupling is taken to add to the polaron's mass as α = 6.09 would in a round band. By direction and band, the masses run from about 1.7 to 20 or more, so one mass stands for them only roughly. The polaron's mass counts as no value, since at so strong a coupling it rises steeply with any error in α, and the carrier may trap itself.", "The remaining notes are on the crystal's structure and ground state.", "The crystal lies 99 meV per atom above another structure of this formula, one from the Materials Project in space group P4_2/mnm."]}, "run_times": {"this_property": ["r²SCAN DFPT Γ-point phonons, permittivity and Born charges with their ground state (12 atoms, 108 k-points, further k-points of its own for the field's response): 27 s on 16 vCPUs (AMD EPYC).", "r²SCAN single point with band energies, 2 runs (12 atoms, 5×5×5 k-mesh): 6 s (bands at 1 k-point) and 9 s (bands at 56 k-points) on 4 vCPUs (AMD EPYC).", "r²SCAN single point with band energies (12 atoms, 5×5×5 k-mesh, bands at 197 k-points): 6 s on 16 vCPUs (AMD EPYC).", "Together these used 9.8 vCPU-minutes."]}}